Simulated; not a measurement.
{"formula": "Ca2Fe5B4", "space_group": "Fmmm", "property": "magnetic moments under pressure", "method": {"name": "r²SCAN, from cells of slightly less and more volume with the shape and atoms relaxed, at 0 K", "program": "dft", "known_error": "In our tests of r²SCAN on three strongly magnetic metals, the net moment's fall with pressure was within 12% of the measured one in two of them, but three times too small in YFe₂, and in 29 crystals whose d ln m/d ln V was 1 or more, another meta-GGA found no magnetic order in half, and typically differed by a factor of two in the rest."}, "notes": ["The remaining notes are on the crystal's structure and ground state.", "r²SCAN puts the magnetic metals Cr, Fe and Co too low in energy beside many of their compounds, so one that has been made can seem unstable, most of all where that element is among its competing phases.", "r²SCAN can give a metal moments that are too large, or that the real one lacks, and can choose the wrong order."], "caution": "The crystal's structure or ground state is in some doubt; see the notes after the results.", "values": {"log_moment_slope_with_log_volume": 2.47, "hydrostatic_bulk_modulus_GPa": 118}, "structure": {"cell": {"a": 5.173, "b": 9.545, "c": 10.738}, "sites": [["Ca", "8i", 0, 0, 0.3485], ["Fe", "4a", 0, 0, 0], ["Fe", "8e", 0.25, 0.25, 0], ["Fe", "8f", 0.25, 0.25, 0.25], ["B", "16m", 0, 0.1651, 0.1327]], "relaxed_in": "r²SCAN", "starting_structure": "a calculated one from the Open Quantum Materials Database"}, "ground_state": {"method": "r²SCAN", "program": "dft", "energy_above_hull_meV_per_atom": 109, "magnetic_order": "ferrimagnetic", "kind_of_order_is_decided_in_this_method": false}, "notes_on_the_results": {"notes": ["With 2% less and more volume (steps of 0.02 in ln V), and the shape and atoms relaxed, in the same magnetic order, the pressure changes by +2.44 and −2.30 GPa, which is a bulk modulus of 118 GPa. Each 1% of volume changes a by 0.43%, b by 0.38% and c by 0.19%.", "The integral of the spin density's size, which is 0.90 μB per atom, changes by −5.30% when squeezed and by +4.57% when stretched, so d ln m/d ln V is 2.47. The net moment changes by +0.046 and −0.016 μB per formula unit.", "The remaining notes are on the crystal's structure and ground state.", "The magnetic order is undecided, since the lowest states are too close to rank with confidence."]}, "run_times": {"this_property": ["r²SCAN relaxation in a fixed cell, 8 runs (11 atoms, 768 k-points, spin-polarised): from 32 s (2 steps) to 83 s (4 steps) on 16 vCPUs (Intel Xeon), summing to 7.4 min."]}}